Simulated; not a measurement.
{"formula": "Zr2CoPTe", "space_group": "P6_3/mmc", "property": "electric field gradients and quadrupole couplings", "method": {"name": "r²SCAN", "program": "dft", "known_error": "In our tests on 74 crystals, none a known magnet or with a U, 83 quadrupole couplings lay typically 10% from the measured ones, but small ones can be far off, and in four salts with nearly degenerate d orbitals Fe's Mössbauer splittings were mostly 1.6 to 3 times too large."}, "notes": ["The gradients are for atoms at rest. Vzz is the tensor's principal value of largest size. A coupling is the size of eQVzz/h, for the isotope's tabulated quadrupole moment Q (Stone, IAEA, INDC(NDS)-0833, 2021).", "Spin–orbit coupling is left out, which can move the gradients at and beside Te. In our tests it moved some heavy elements' by next to nothing, and Bi's in Bi₂Se₃ by over half.", "The gradients are those of the magnetic state, whose order, uneven filling of the orbitals or slight distortion can give a site a gradient or an asymmetry that the structure's symmetry forbids. Where it makes a site's atoms differ, the largest is given. An NQR line leaves out the hyperfine field of that order, which would split it.", "The remaining notes are on the crystal's structure and ground state.", "r²SCAN can give a metal moments that are too large, or that the real one lacks, and can choose the wrong order."], "caution": "Some of these results are doubtful; see the notes after them.", "structure": {"cell": {"a": 3.794, "c": 15.02}, "sites": [["Zr", "4f", "1/3", "2/3", 0.639], ["Co", "2b", 0, 0, 0.25], ["P", "2c", "1/3", "2/3", 0.25], ["Te", "2a", 0, 0, 0]], "relaxed_in": "r²SCAN", "starting_structure": "a calculated one, made by putting other elements into a structure from the Materials Project or the Crystallography Open Database and relaxing it with the learned potential PET-OMat"}, "values": {"sites": {"Zr": {"Vzz_1e21_V_per_m2": -0.99, "asymmetry": 0.0, "isotope": "91Zr", "quadrupole_coupling_size_MHz": 4.23, "highest_NQR_line_MHz": 1.27}, "Co": {"Vzz_1e21_V_per_m2": -0.7, "asymmetry": 0.0, "Vzz_axis": "along c", "isotope": "59Co", "quadrupole_coupling_size_MHz": 7.12, "highest_NQR_line_MHz": 1.53}, "P": {"Vzz_1e21_V_per_m2": 1.33, "asymmetry": 0.0}, "Te": {"Vzz_1e21_V_per_m2": 8.36, "asymmetry": 0.0}}}, "ground_state": {"method": "r²SCAN", "program": "dft", "energy_above_hull_meV_per_atom": 43, "magnetic_order": "antiferromagnetic"}, "notes_on_the_results": {"notes": ["By Löwdin's projections, Co's d orbitals hold 7.98 electrons, and dxy + dx²−y² − (dxz + dyz)/2 − dz² is −0.11, with z along the axis of Vzz. These counts move charge from anions to cations, so they compare only between sites with like neighbours, and to about 0.03 electron. A positive imbalance makes Vzz more positive, but uneven p orbitals, which aren't counted, often outweigh it.", "At Zr, P and Te, a coarser mesh of k-points may change the gradient by up to a quarter, or by 0.04 × 10²¹ V/m² where it is small."]}, "run_times": {"this_property": ["r²SCAN single point with electric field gradients, 2 runs (10 atoms, spin-polarised): 48 s (1,445 k-points) and 1.9 min (2,904 k-points) on 16 vCPUs (AMD EPYC).", "r²SCAN single point (10 atoms, 676 k-points, spin-polarised): 40 s on 16 vCPUs (AMD EPYC).", "Together these used 53 vCPU-minutes."]}}